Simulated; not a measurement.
{"formula": "C30H22Fe2N4O4", "space_group": "P-1", "property": "relaxed structure and formation energy", "method": {"name": "r²SCAN+rVV10", "program": "dft", "known_error": "On molecular and organic crystals with hydrogen in our tests, none with a Hubbard U, it put 14 formation energies 0.1 eV per atom below their measured enthalpies, and made volumes 5% too small, on average. Its competing phases and elements may have used any of our builds. Put on one zero, their energies agreed within 0.13 meV per atom in nine of ten, but about one magnetic run in fifty ended in another state."}, "notes": ["The hull is built from a list of measured and predicted phases of these elements, in the same method. Most of those were relaxed by a learned potential and then loosely by DFT, which in a few left the potential's cell as it was.", "In our tests the cohesive energies of 22 transition metals missed by 0.4 eV per atom on average, and a compound carries its elements' errors in proportion.", "The formation energy leaves out zero-point energy, which matters with so much hydrogen.", "The cohesive energy is relative to free atoms, and not to free molecules.", "An organic compound can lie far above the hull and still keep, since its bonds change only over high barriers.", "The groups are judged by their atoms' distances, and leave out bonds to metals.", "A label such as N1 counts that element's sites, in the structure's order.", "The formation energy is relative to N₂ molecules, H₂ molecules, ferromagnetic bcc Fe, graphite and O₂ molecules.", "Our list of phases has no other structure of this formula, so none was compared.", "In a crystal of molecules, the gap in r²SCAN+rVV10 was typically 35 to 45% narrower than by G₀W₀ in our tests."], "structure": {"cell": {"a": 7.731, "b": 9.117, "c": 10.146, "alpha": 112.35, "beta": 91.75, "gamma": 112.69}, "sites": [["N", "2i", 0.0163, 0.4637, 0.2244], ["N", "2i", 0.2104, 0.4905, 0.5205], ["H", "2i", 0.0473, 0.0834, 0.8411], ["H", "2i", 0.0642, 0.1251, 0.4397], ["H", "2i", 0.1681, 0.8288, 0.3039], ["H", "2i", 0.2256, 0.0761, 0.0399], ["H", "2i", 0.2921, 0.039, 0.5757], ["H", "2i", 0.3272, 0.6534, 0.9831], ["H", "2i", 0.3159, 0.005, 0.7991], ["H", "2i", 0.3558, 0.3812, 0.0169], ["H", "2i", 0.4092, 0.0717, 0.2411], ["H", "2i", 0.4059, 0.6624, 0.2452], ["H", "2i", 0.4441, 0.3902, 0.2712], ["Fe", "2i", 0.231, 0.337, 0.7367], ["C", "2i", 0.0313, 0.3314, 0.2024], ["C", "2i", 0.0374, 0.7407, 0.2225], ["C", "2i", 0.0539, 0.4457, 0.8261], ["C", "2i", 0.0773, 0.2145, 0.8538], ["C", "2i", 0.1987, 0.2136, 0.5167], ["C", "2i", 0.227, 0.5162, 0.9299], ["C", "2i", 0.2402, 0.3723, 0.9471], ["C", "2i", 0.2362, 0.6352, 0.537], ["C", "2i", 0.2867, 0.4002, 0.567], ["C", "2i", 0.3189, 0.1695, 0.589], ["C", "2i", 0.346, 0.0433, 0.0225], ["C", "2i", 0.3968, 0.003, 0.887], ["C", "2i", 0.4493, 0.0405, 0.1356], ["C", "2i", 0.4599, 0.4719, 0.6715], ["C", "2i", 0.4791, 0.328, 0.6841], ["O", "2i", 0.0607, 0.212, 0.1969], ["O", "2i", 0.2432, 0.7676, 0.5406]], "relaxed_in": "r²SCAN+rVV10", "before_relaxation": {"source": "a measured one from the Crystallography Open Database", "space_group": "P-1", "cell": {"a": 7.899, "b": 9.138, "c": 10.317, "alpha": 112.1, "beta": 91.73, "gamma": 112.43}, "sites": [["N", "2i", 0.0167, 0.4622, 0.2253], ["N", "2i", 0.212, 0.4944, 0.521], ["H", "2i", 0.0529, 0.103, 0.8432], ["H", "2i", 0.0873, 0.1393, 0.4507], ["H", "2i", 0.1472, 0.8166, 0.2913], ["H", "2i", 0.2424, 0.066, 0.0391], ["H", "2i", 0.2967, 0.0582, 0.576], ["H", "2i", 0.3086, 0.6366, 0.9744], ["H", "2i", 0.3275, 0.0071, 0.8157], ["H", "2i", 0.3336, 0.3813, 0.0061], ["H", "2i", 0.4142, 0.0588, 0.2226], ["H", "2i", 0.4263, 0.6626, 0.2575], ["H", "2i", 0.4606, 0.4067, 0.281], ["Fe", "2i", 0.23, 0.3396, 0.7356], ["C", "2i", 0.0328, 0.3314, 0.2022], ["C", "2i", 0.0344, 0.738, 0.2225], ["C", "2i", 0.0539, 0.4471, 0.825], ["C", "2i", 0.0783, 0.2172, 0.8525], ["C", "2i", 0.2012, 0.2179, 0.5181], ["C", "2i", 0.2224, 0.5174, 0.9271], ["C", "2i", 0.2361, 0.3739, 0.9442], ["C", "2i", 0.2372, 0.6376, 0.5375], ["C", "2i", 0.287, 0.4031, 0.5676], ["C", "2i", 0.3185, 0.1729, 0.5888], ["C", "2i", 0.347, 0.0392, 0.0233], ["C", "2i", 0.3975, 0.0042, 0.8905], ["C", "2i", 0.449, 0.035, 0.1322], ["C", "2i", 0.4556, 0.4736, 0.6693], ["C", "2i", 0.4745, 0.3299, 0.6822], ["O", "2i", 0.062, 0.2119, 0.1944], ["O", "2i", 0.2453, 0.7706, 0.5424]]}}, "values": {"formation_energy_eV_per_atom": -0.05, "energy_above_hull_meV_per_atom": 278, "cohesive_energy_eV_per_atom": 5.26, "band_gap_eV": 3.14, "gap_is_direct": true, "least_direct_gap_eV": 3.14, "density_g_per_cm3": 1.71, "volume_Å3_per_atom": 9.63, "magnetic_order": "none", "covalent_groups_of_non_metals_per_formula_unit": {"C6H4NO": 4, "C6H6": 1}, "dimensions_of_bonding": 0, "is_polar": false, "nearest_neighbours_Å": {"H–C": 1.08, "C–O": 1.17, "N–C": 1.19, "Fe–C": 2.02}, "neighbours": {"N1 and N2": "2 C (1 at 1.19 to 1.20 and 1 at 1.37 to 1.38 Å) (143 to 149° apart)", "H1, H2, H3, H4, H5, H6, H7, H8, H9, H10 and H11": "1 C at 1.08 to 1.09 Å", "Fe": "10 C (2 at 2.02, 5 at 2.03 and 3 at 2.04 Å)", "C1 and C8": "1 O at 1.17 to 1.18 Å and 1 N at 1.19 to 1.20 Å (O–C–N 172°)", "C2, C4, C5, C6, C7, C10, C14 and C15": "1 H at 1.08 Å, 2 C at 1.43 Å (C–C–C 107 to 108°) and 1 Fe at 2.02 to 2.04 Å", "C3 and C9": "1 N at 1.37 to 1.38 Å, 2 C at 1.43 Å and 1 Fe at 2.02 to 2.03 Å", "C11, C12 and C13": "1 H at 1.08 to 1.09 Å and 2 C at 1.39 Å (C–C–C 120°)", "O1 and O2": "1 C at 1.17 to 1.18 Å"}, "lowest_mixture_of_other_formulas": [{"formula": "C", "share_of_atoms": 0.454}, {"formula": "NH3", "space_group": "P2_13", "share_of_atoms": 0.172, "formation_energy_eV_per_atom": -0.365, "structure_is_from": "the Materials Project"}, {"formula": "NH3·H2O", "space_group": "Pbca", "share_of_atoms": 0.15, "formation_energy_eV_per_atom": -0.675}, {"formula": "CH4", "space_group": "I-43m", "share_of_atoms": 0.148, "formation_energy_eV_per_atom": -0.258, "structure_is_from": "the Materials Project"}, {"formula": "Fe3O4", "space_group": "Fd-3m", "share_of_atoms": 0.075, "formation_energy_eV_per_atom": -1.677, "structure_is_from": "the Materials Project"}], "energy_above_that_mixture_meV_per_atom": 278}, "measured": ["Measured at 100 K: a = 7.899 Å, b = 9.138 Å, c = 10.317 Å, α = 112.10°, β = 91.73° and γ = 112.43° (Petrov et al., Organometallics, 2013; COD 4081559). The relaxed volume is 4.4% smaller. In the measured cell, the relaxed fractional coordinates put every atom but H within 0.06 Å of its measured place, and every H within 0.21 Å. A measured place of H is often rough, above all where it was found with X-rays, which hardly see H and put it too near the atom that it is bonded to."], "notes_on_the_results": {"notes": ["DFT reaches this structure both by itself and after a learned potential has taken the relaxation's first steps. No distortion of lower symmetry was looked for, except any that an order of spins or orbitals brings, so the crystal may be unstable against one.", "The strongest bonds, judged by their lengths, form separate FeC₁₂O₂N₂H₈ and C₆H₆ groups, and the shortest contact between those is H–O at 2.23 Å. That joins two of one kind of part, and not parts of different kinds. Between atoms other than H it is N–C at 3.01 Å.", "No moments survive from a start with parallel spins.", "The band gap is direct, at a point near k = (0.27, 0.27, 0.17). The valence bands are as high at the zone-boundary point k = (0.5, −0.5, 0.5), to within 0.01 eV. Here k is in the reciprocal axes of the conventional cell."]}, "run_times": {"relaxation_and_ground_state": ["The learned potential PET-OMat, first guess at the structure, which DFT may not use (62 atoms): 61 s on 4 vCPUs (AMD EPYC).", "r²SCAN+rVV10 single point, 2 runs (62 atoms, spin-polarised): 13 s (12 k-points) and 14 s (18 k-points) on 16 vCPUs (AMD EPYC).", "r²SCAN+rVV10 relaxation, 4 runs (62 atoms): from 13 s (12 k-points, 10 steps) to 58 s (80 k-points, 2 steps) on 16 vCPUs, summing to 2.5 min.", "r²SCAN+rVV10 single point with band energies, 2 runs (62 atoms, 3×3×3 k-mesh): 31 s (bands at 63 k-points) and 40 s (bands at 94 k-points) on 16 vCPUs (Intel Xeon).", "Together these used 71 vCPU-minutes."]}}